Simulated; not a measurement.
{"formula": "Ca2YbCu2O4Br2", "space_group": "I4/mmm", "property": "plasma frequency and Fermi velocity", "method": {"name": "r²SCAN+U+rVV10 (U = 3 eV on Cu)", "program": "The DFT code and BoltzTraP2 26.3.1", "known_error": "In our tests on 28 metals, its plasma frequencies missed the measured ones by 13% in the median and were mostly too high, most of all in the magnets Fe and FeSn, at 1.7 and 2.6 times the measured."}, "notes": ["The sums over the Fermi surface are at 300 K, without spin–orbit coupling, averaged over magnetic domains. The plasma frequency is Drude's, unscreened. All electrons are taken to have one mean free path λ, which isn't calculated. Correlations that make electrons heavier are left out.", "These figures depend on the U, and this method can leave a real Mott insulator metallic.", "These are the figures of the magnetic order that is given, and can change much with that order.", "The remaining notes are on the crystal's structure and ground state.", "r²SCAN binds trivalent Yb too weakly, by about 0.6 eV for each Yb atom beyond its usual error, and divalent YbCl₂ by 0.4, in our tests against measurement. It also puts Yb's filled 4f levels too high, which narrows the gap of a compound of divalent Yb or closes it.", "r²SCAN+U+rVV10 can choose the wrong magnetic order, or give one to a crystal that really has none."], "caution": "Some of these results are doubtful; see the notes after them.", "structure": {"cell": {"a": 3.882, "c": 22.934}, "sites": [["Ca", "4e", 0, 0, 0.1338], ["Yb", "2a", 0, 0, 0], ["Cu", "4e", 0, 0, 0.4362], ["O", "8g", 0, 0.5, 0.065], ["Br", "4e", 0, 0, 0.3068]], "relaxed_in": "r²SCAN+U+rVV10 (U = 3 eV on Cu)", "starting_structure": "a calculated one from the Open Quantum Materials Database"}, "values": {"plasma_frequency_eV": 1.52, "rms_fermi_velocity_1e5_m_per_s": 1.28, "resistivity_times_mean_free_path_1e-16_ohm_m2": 70.9, "lowest_plasma_frequency_eV": 0.07, "highest_plasma_frequency_eV": 1.86, "resistivity_times_mean_free_path_along_best_axis_1e-16_ohm_m2": 47.5, "resistivity_times_mean_free_path_along_worst_axis_1e-16_ohm_m2": null}, "ground_state": {"method": "r²SCAN+U+rVV10", "program": "dft", "energy_above_hull_meV_per_atom": 79, "magnetic_order": "antiferromagnetic"}, "notes_on_the_results": {"notes": ["The plasma frequency is 1.86 eV in the ab plane and 0.07 along c, with a root mean square of 1.52. On their own k-mesh, these sums have 0.85 states per eV and atom at the Fermi level.", "The resistivity times λ is 47.5 × 10⁻¹⁶ Ω m² in the ab plane and 6000 along c, with a harmonic mean of 70.9. A product of over 999 isn't given as a value, since it is only rough, and the k-mesh's noise can make it far too low.", "These figures aren't quite converged: between the two densest k-meshes that were used, the lowest, the middle and the highest plasma frequency differ by 0.02, 0.04 and 0.09 eV, and their root mean square by 3%.", "A plasma frequency under 0.2 eV may be mostly the k-mesh's noise.", "A check of the slopes at some points suggests that the interpolation makes the plasma frequency about 3% too low.", "The remaining notes are on the crystal's structure and ground state.", "The crystal comes out as a metal with its U, which suits insulators: a U favours moments, and an order of charges or orbitals that would open a gap can be missed."]}, "run_times": {"this_property": ["r²SCAN+U+rVV10 single point with band energies, 48 runs (22 atoms, 315 k-points, spin-polarised): from 3.5 min (bands at 320 k-points) to 9.3 min (bands at 411 k-points) on 16 vCPUs, summing to 5.3 h.", "BoltzTraP2, band interpolation and Boltzmann transport, 4 runs (22 atoms, 10 bands): from 2 s (64 irreducible k-points) to 12 s (1,416 irreducible k-points) on 4 vCPUs, summing to 20 s.", "BoltzTraP2, band interpolation and Boltzmann transport, 2 runs (22 atoms, 10 bands): 36 s (4,012 irreducible k-points) and 4.0 min (10,261 irreducible k-points) on 32 vCPUs (Intel Xeon).", "Together these used 87 vCPU-hours."]}}